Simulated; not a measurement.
{"title": "GaCH₃(g) + NH₂* → NH(GaH(CH₃))*, at a surface In atom on otherwise H-covered InN(0001)", "sort": "insertion in a surface bond", "process": "epitaxy on InN from the vapour, or its doping, pretreatment or contamination", "equation": "GaCH₃(g) + NH₂* → NH(GaH(CH₃))*", "surface": "H-covered InN(0001): the face that ends in In. Three top atoms in four bear H, except at the reacting site. The site is two neighbouring top atoms (In and In), of which the first bears NH₂ and the second H. The step takes place at the first of those two atoms. In the equation, * marks a group on the surface.", "molecules": ["monomethylgallium"], "series": [{"series": "insertion in a surface bond, as the crystal changes (reaction: GaCH₃(g) + NH₂* → NH(GaH(CH₃))*; face: (0001); cover of the other sites: H; other atom's group: H)", "what_changes": "the crystal", "here": "InN, at a surface In atom, with one top atom in four uncovered"}, {"series": "insertion in a surface bond, as the reaction changes (crystal: InN; face: (0001); cover of the other sites: H; other atom's group: H; at a surface In atom, with one top atom in four uncovered)", "what_changes": "the reaction", "here": "GaCH₃(g) + NH₂* → NH(GaH(CH₃))*"}], "method": {"slab": "The slab has 8 atomic layers, and was built at the bulk's r²SCAN+rVV10 lattice constants. Its lowest two layers are held, as is the underside's ending of H on three dangling bonds in four and BF₃ on the fourth. The top's reconstruction and cover were chosen, and weren't tested against others. For this record DFT relaxed all but the 45 held atoms of the slab's 128 (In₄₈B₃N₄₉H₁₉F₉), in a periodic cell of 12.25 by 12.25 Å at 120° (1.30 nm²) that is 30 Å high.", "dft": "Plane-wave PAW DFT in our DFT code, with a cutoff of 570 eV (around which the plane waves fade out), a 2×2 mesh of k-points shifted from Γ by 0.5 and 0.5 of a step, Gaussian smearing of 0.02 eV and a dipole correction. Each gas is one molecule in a box, at the same cutoff. Structures were converged on r²SCAN+rVV10's own forces, to 0.03 eV/Å unless a doubt says otherwise, by our optimiser, in which a learned potential only chooses the next point. Each energy is then a single point with a search for lower electronic states, magnetic ones included. The values in HSE06-D3(BJ), rev-vdW-DF2 and RPBE are such single points on r²SCAN+rVV10's structures, and not those methods' own minima or saddles. RPBE has no dispersion term, so can put a state that dispersion binds, as it does a large adsorbed molecule, far too high.", "search": "Paths were searched with the potential PET-MAD (PET-MAD-S 1.6, learned from r²SCAN without spin), with D3(BJ) added. From 2 choices of reacting atoms it relaxed 336 poses with the bonds half made, tried to climb from 48 of them to saddles, and drove the bonds from 30 other starts, and found 17 paths, repeats included. 3 of the lowest paths were then tried in DFT. The record gives one that runs downhill from the gas if there is one, and otherwise the lowest, preferring those without side reactions. Each saddle has a negative curvature in DFT, and was followed down on both sides. A lower path, or another reaction altogether, may exist. Any barrier between the gas and the path's start wasn't searched for in DFT.", "zero_point_terms": "They are harmonic, from the vibrations of 10 atoms at and around the reacting bonds, with all the others held. Each is for r²SCAN+rVV10's own states, and needn't suit a method whose value is between others.", "warnings": "The optimiser's points go through the program's interface for dynamics, which can warn of a trajectory's energy whenever the search jumps to an unrelated structure. A real change of electronic state at a given structure shows against its single point, and is then listed as a doubt."}, "known_errors": ["This sort of step hasn't been checked against measurements. Where 17 of our saddles' energies from the gas were set against experiments, mostly for small molecules on silicon and metals, r²SCAN+rVV10 was off by 0.38 eV on average (70% of their mean size), and too low in 16. On the same structures the error was 0.30 eV (55%) in rev-vdW-DF2, 0.28 eV (51%) in RPBE.", "In 94 random steps of this kind, a second search with two to four times the tries found a path more than 0.1 eV lower, or one with no barrier, in 6, where barriers averaged 1.0 eV. Six slower ones hadn't ended, and neither search can find a mechanism that wasn't among its routes.", "On our structures, mostly of non-metals, VASP's single points repeated 133 of r²SCAN+rVV10's barriers to 0.008 eV on average (1% of their mean size), and 159 reaction energies to 0.012 eV (1%). A finer k-mesh moved such values by under 0.01 eV on average (under 1%), and by 0.17 eV at most.", "Energies are electronic ones, extrapolated to no smearing, with no zero-point, thermal or entropy terms and no spin–orbit coupling. They hold for this slab and coverage, and the slab's size wasn't varied for this case."], "doubts": ["Some of these results are doubtful; see the notes after them."], "reacting_bonds": {"site_and_mechanism": "the Ga atom enters the N–H bond", "bonds_to_form": ["Ga129–N126", "Ga129–H127"], "bonds_to_break": ["N126–H127"]}, "outcome": "Two saddles were found on the path.", "values": [{"quantity": "barrier", "definition": "The energy of saddle 1 less that of the path's start. The barrier leaves out saddle 2, since intermediate 1 already has the bonding of the path's end, but for which of some like atoms is which.", "eV": {"r²SCAN+rVV10": 1.58, "HSE06-D3(BJ)": 1.64, "rev-vdW-DF2": 1.51, "RPBE": 1.51}, "agreement": "The slab's 3 methods with dispersion span 0.13 eV, or 8% of r²SCAN+rVV10's value.", "zero_point_term_to_add_eV": {"r²SCAN+rVV10": -0.23}}, {"quantity": "saddle's energy from the gas", "definition": "The energy of saddle 1 less that of the reactants apart. It's negative where the saddle lies below the gas's level.", "eV": {"r²SCAN+rVV10": -1.06, "HSE06-D3(BJ)": -0.88, "rev-vdW-DF2": -0.72, "RPBE": -0.19}, "agreement": "The slab's 3 methods with dispersion agree on the sign, and span 0.34 eV, or 32% of r²SCAN+rVV10's value. RPBE, without dispersion, has the same sign as r²SCAN+rVV10.", "zero_point_term_to_add_eV": {"r²SCAN+rVV10": -0.1}}, {"quantity": "reverse barrier", "definition": "The energy of saddle 1 less that of the path's end. It's the largest such rise on the way back from the path's end.", "eV": {"r²SCAN+rVV10": 0.76, "HSE06-D3(BJ)": 0.89, "rev-vdW-DF2": 0.61, "RPBE": 0.68}, "agreement": "The slab's 3 methods with dispersion span 0.28 eV, or 37% of r²SCAN+rVV10's value.", "zero_point_term_to_add_eV": {"r²SCAN+rVV10": -0.04}}, {"quantity": "adsorption energy, with the surface already a radical", "definition": "The energy of the path's start less that of the reactants apart. In that state the surface already has unpaired spins, so the gas isn't merely adsorbed. Only places near the reacting sites were searched.", "eV": {"r²SCAN+rVV10": -2.64, "HSE06-D3(BJ)": -2.53, "rev-vdW-DF2": -2.24, "RPBE": -1.69}, "agreement": "The slab's 3 methods with dispersion agree on the sign, and span 0.40 eV, or 15% of r²SCAN+rVV10's value. RPBE, without dispersion, has the same sign as r²SCAN+rVV10.", "zero_point_term_to_add_eV": {"r²SCAN+rVV10": 0.13}}, {"quantity": "reaction energy", "definition": "The energy of the path's end less that of the reactants apart. It's negative where the step releases energy. The product is the minimum in which this path ends, and may not be the lowest.", "eV": {"r²SCAN+rVV10": -1.82, "HSE06-D3(BJ)": -1.77, "rev-vdW-DF2": -1.33, "RPBE": -0.87}, "agreement": "The slab's 3 methods with dispersion agree on the sign, and span 0.49 eV, or 27% of r²SCAN+rVV10's value. RPBE, without dispersion, has the same sign as r²SCAN+rVV10.", "zero_point_term_to_add_eV": {"r²SCAN+rVV10": -0.05}}], "rate_constants": {"about": "log₁₀ of rates in s⁻¹ over one saddle at one site, by harmonic transition-state theory. Each takes its method's energies, and r²SCAN+rVV10's quantum vibrations of the atoms that the zero-point terms cover, with those under 50 cm⁻¹ raised to that. The spread is that of the methods with dispersion. It isn't the whole error, since tunnelling, other paths, anharmonic motion and the other atoms' entropy are left out. None is given where a barrier is too low for the theory, or from a molecule that the method binds by under 3kT. They haven't been checked against measurements, and aren't rates of growth or etching.", "tables": [{"of": "From the path's start over saddle 1. The molecule can desorb instead, so this doesn't rank gases by how readily they react.", "rates": [{"celsius": 400, "log10_per_second": {"r²SCAN+rVV10": 3.1, "HSE06-D3(BJ)": 2.7, "rev-vdW-DF2": 3.6, "RPBE": 3.7}, "spread_in_decades": 0.9}, {"celsius": 550, "log10_per_second": {"r²SCAN+rVV10": 5.1, "HSE06-D3(BJ)": 4.7, "rev-vdW-DF2": 5.5, "RPBE": 5.5}, "spread_in_decades": 0.8}, {"celsius": 700, "log10_per_second": {"r²SCAN+rVV10": 6.4, "HSE06-D3(BJ)": 6.1, "rev-vdW-DF2": 6.8, "RPBE": 6.8}, "spread_in_decades": 0.7}]}, {"of": "Backwards from the path's end over saddle 1.", "rates": [{"celsius": 400, "log10_per_second": {"r²SCAN+rVV10": 6.7, "HSE06-D3(BJ)": 5.8, "rev-vdW-DF2": 7.9, "RPBE": 7.3}, "spread_in_decades": 2.1}, {"celsius": 550, "log10_per_second": {"r²SCAN+rVV10": 7.7, "HSE06-D3(BJ)": 7.0, "rev-vdW-DF2": 8.7, "RPBE": 8.2}, "spread_in_decades": 1.7}, {"celsius": 700, "log10_per_second": {"r²SCAN+rVV10": 8.4, "HSE06-D3(BJ)": 7.8, "rev-vdW-DF2": 9.2, "RPBE": 8.8}, "spread_in_decades": 1.4}]}]}, "notes": ["In HSE06-D3(BJ) the total moment of the path's start doesn't fit the number of electrons, since levels are partly filled over the k-points. A state with a gap may lie lower in that method."], "states": {"about": "All of these are r²SCAN+rVV10's, unless a key names another method. An atom's number is its place in the cell, and a bonded neighbour is any atom within about 1.3 times the sum of the covalent radii, which at a saddle can be a mere contact. Energies count from the surface before the step, with any arriving gas far away. An imaginary wavenumber is from DFT's curvature along a direction that the optimiser's model gave, so its size is a lower limit. Stiff vibrations are the harmonic ones above 1300 cm⁻¹, of the atoms around the reacting bonds alone. Atoms' moments are Hirshfeld's. A slab's gap and edges are those of the whole thin slab at its k-points, surface states and underside included, so they aren't the material's own. Those points omit Γ, so they can overstate even the slab's gap, and serve only to compare states. Where a molecule has no bound empty level, its LUMO is a state of its box. The dipole is the whole cell's, and is positive where its positive end is on top.", "in_order": [{"state": "the surface before the step", "is": "a minimum", "lengths_Å": {"N126–H127": 1.02}, "stiff_vibrations_per_cm": [1536, 3425, 3518], "bonded_neighbours_Å": {"N126": "H128 1.02, H127 1.02, In6 2.28, In1 2.28", "H127": "N126 1.02"}, "bader_charges_e": {"N126": -1.27, "H127": 0.38}, "gap_eV": {"r²SCAN+rVV10": 1.36, "HSE06-D3(BJ)": 1.98}, "band_edges_from_the_vacuum_eV": {"r²SCAN+rVV10": {"highest_filled": -6.23, "lowest_empty": -4.87}, "HSE06-D3(BJ)": {"highest_filled": -6.67, "lowest_empty": -4.68}}, "dipole_e_Å": 1.06}, {"state": "the arriving gas", "is": "a molecule of GaCH₃", "stiff_vibrations_per_cm": [1422, 1423, 2992, 3069, 3071], "bonded_neighbours_Å": {"Ga129": "C130 2.02"}, "bader_charges_e": {"Ga129": 0.51}, "homo_lumo_gap_eV": {"r²SCAN+rVV10": 3.1, "HSE06-D3(BJ)": 3.63}}, {"state": "the path's start", "is": "a minimum", "energy_eV": -2.64, "lengths_Å": {"Ga129–N126": 1.97, "Ga129–H127": 2.51, "N126–H127": 1.02}, "stiff_vibrations_per_cm": [1451, 1458, 1553, 3039, 3124, 3135, 3422, 3504], "bonded_neighbours_Å": {"N126": "H127 1.02, H128 1.02, Ga129 1.97, In1 2.24", "H127": "N126 1.02", "Ga129": "H124 1.66, H119 1.66, C130 1.95, N126 1.97"}, "bader_charges_e": {"N126": -1.29, "H127": 0.39, "Ga129": 1.35, "sum over the atoms from the gas": 1.01}, "moments_muB": {"cell": 1.0, "In6": 0.47}, "gap_eV": {"r²SCAN+rVV10": 0.0, "HSE06-D3(BJ)": 0.0}, "dipole_e_Å": 1.68, "other_bonds_since_the_reactants": "H119–Ga129 and H124–Ga129 formed, and In6–N126 parted"}, {"state": "saddle 1", "is": "a saddle", "energy_eV": -1.06, "lengths_Å": {"Ga129–N126": 1.87, "Ga129–H127": 2.95, "N126–H127": 1.69}, "angles_deg": {"H127–N126–Ga129": 112, "N126–H127–Ga129": 36}, "imaginary_wavenumber_per_cm": 1015, "stiff_vibrations_per_cm": [1448, 1456, 3042, 3126, 3139, 3476], "bonded_neighbours_Å": {"N126": "H128 1.02, Ga129 1.87, In1 2.13", "H127": "In6 1.89", "Ga129": "H119 1.72, H124 1.76, N126 1.87, C130 1.95"}, "bader_charges_e": {"N126": -1.33, "H127": -0.06, "Ga129": 1.36, "sum over the atoms from the gas": 1.03}, "gap_eV": {"r²SCAN+rVV10": 0.47, "HSE06-D3(BJ)": 0.79}, "dipole_e_Å": 1.27, "other_bonds_since_the_reactants": "In6–H127, H119–Ga129 and H124–Ga129 formed, and In6–N126 parted"}, {"state": "intermediate 1", "is": "a minimum", "energy_eV": -1.78, "lengths_Å": {"Ga129–N126": 1.82, "Ga129–H127": 4.26, "N126–H127": 3.55}, "other_bonds_since_the_reactants": "In6–H127, H119–Ga129 and H124–Ga129 formed, and In6–N126 parted"}, {"state": "saddle 2", "is": "a saddle", "energy_eV": -1.58, "lengths_Å": {"Ga129–N126": 1.78, "Ga129–H127": 3.16, "N126–H127": 3.35}, "angles_deg": {"H127–N126–Ga129": 68, "N126–H127–Ga129": 32}, "imaginary_wavenumber_per_cm": 29, "stiff_vibrations_per_cm": [1445, 1451, 1713, 3054, 3135, 3146, 3536], "bonded_neighbours_Å": {"N126": "H128 1.01, Ga129 1.78, In1 2.09", "H127": "In6 1.74", "Ga129": "H119 1.68, N126 1.78, C130 1.93"}, "bader_charges_e": {"N126": -1.43, "H127": -0.37, "Ga129": 1.38, "sum over the atoms from the gas": 1.07}, "gap_eV": {"r²SCAN+rVV10": 1.37, "HSE06-D3(BJ)": 1.99}, "dipole_e_Å": 1.3, "other_bonds_since_the_reactants": "In6–H127 and H119–Ga129 formed, and In6–N126 parted"}, {"state": "the path's end", "is": "a minimum", "energy_eV": -1.82, "lengths_Å": {"Ga129–N126": 1.81, "Ga129–H127": 1.8, "N126–H127": 2.91}, "stiff_vibrations_per_cm": [1439, 1456, 1464, 3044, 3129, 3142, 3544], "bonded_neighbours_Å": {"N126": "H128 1.01, Ga129 1.81, In1 2.07", "H127": "Ga129 1.80, In6 1.87", "Ga129": "H119 1.79, H127 1.80, N126 1.81, C130 1.94"}, "bader_charges_e": {"N126": -1.46, "H127": -0.45, "Ga129": 1.4, "sum over the atoms from the gas": 1.07}, "gap_eV": {"r²SCAN+rVV10": 1.0, "HSE06-D3(BJ)": 1.72}, "dipole_e_Å": 1.13, "other_bonds_since_the_reactants": "In6–H127 and H119–Ga129 formed, and In6–N126 parted"}]}, "structures": {"about": "Positions in Å of the reacting groups and the atoms that hold them, with the vacuum along +z. The slab is periodic in its plane, so two bonded atoms may be printed a cell apart. The minima and saddles are r²SCAN+rVV10's.", "the path's start": "In1 4.07 -0.01 17.16; In6 4.06 3.54 17.39; H119 6.95 1.25 19.04; H124 6.98 -1.34 19.03; N126 4.46 -0.11 19.36; H127 3.93 0.63 19.83; H128 4.05 -0.99 19.69; Ga129 6.35 -0.05 19.88; C130 6.75 -0.05 21.78; H131 7.83 -0.04 21.94; H132 6.32 0.84 22.25; H133 6.33 -0.94 22.25", "saddle 1": "In1 4.07 0.04 17.23; In6 4.09 3.46 17.51; H119 7.12 1.42 19.00; H124 6.86 -1.13 19.01; N126 4.46 0.61 19.25; H127 4.24 2.27 18.97; H128 3.75 0.35 19.92; Ga129 6.20 0.25 19.87; C130 6.80 0.16 21.71; H131 7.88 0.02 21.76; H132 6.54 1.09 22.22; H133 6.30 -0.66 22.22", "saddle 2": "In1 4.08 0.00 17.24; In6 4.08 3.53 17.38; H119 6.85 1.60 19.03; H124 7.25 -1.66 19.13; N126 4.35 0.23 19.30; H127 4.27 3.57 19.12; H128 3.69 -0.23 19.92; Ga129 5.74 0.96 20.12; C130 6.40 1.29 21.91; H131 7.40 0.88 22.01; H132 6.44 2.36 22.09; H133 5.74 0.83 22.65", "the path's end": "In1 4.08 -0.01 17.27; In6 4.09 3.51 17.20; H119 6.76 2.04 19.01; H124 7.30 -1.83 19.15; N126 4.42 0.40 19.27; H127 4.48 3.30 19.02; H128 3.99 -0.19 19.97; Ga129 5.21 1.91 19.90; C130 5.59 2.57 21.69; H131 6.46 2.05 22.09; H132 5.78 3.64 21.67; H133 4.73 2.36 22.34"}, "notes_on_the_results": {"doubts": ["As relaxed, the surface differs from the surface as it was built and described: it has gained 1 In–N bond.", "In the path's start the surface's own atoms have moments of 0.9 μB in all, where they had almost none. So an electron has already passed, or a bond has opened, and any value that counts from that state isn't from the unreacted gas.", "A lower electronic state turned up at the path's start, and was relaxed there. The path itself was followed in a higher one.", "In the path's start the total moment doesn't fit the number of electrons, since levels are partly filled. That is no true spin state of one reacting site."]}, "run_times": ["relaxations with the learned potential PET-MAD and D3(BJ) (128 atoms): 89 s on 8 vCPUs (Intel Xeon).", "search for the step's paths with the learned potential PET-MAD and D3(BJ), 2 runs (133 atoms): 4,685 to 9,017 s each on 16 vCPUs (AMD EPYC, Intel Xeon).", "r²SCAN+rVV10 relaxation in our DFT code, with the learned potential PET-MAD choosing the steps, 12 runs (128 to 133 atoms): 77 to 1,855 s each on 16 vCPUs (AMD EPYC, Intel Xeon).", "r²SCAN+rVV10 single point in our DFT code, with a search for lower electronic states, 17 runs (128 to 133 atoms): 181 to 3,047 s each on 16 vCPUs (AMD EPYC, AMD EPYC 9755, Intel Xeon, Intel Xeon 6975P-C, Intel Xeon Platinum 8375C).", "r²SCAN+rVV10 relaxation of a molecule in our DFT code, with the learned potential PET-MAD choosing the steps (5 atoms): 35 s on 8 vCPUs (AMD EPYC).", "r²SCAN+rVV10 single point of a molecule in our DFT code, with a search for lower electronic states (5 atoms): 47 s on 8 vCPUs (AMD EPYC).", "r²SCAN+rVV10 search for saddles and their ends in our DFT code, with the learned potential PET-MAD choosing the steps, 2 runs (133 atoms): 9,745 to 15,426 s each on 16 vCPUs (AMD EPYC, Intel Xeon).", "search for the lowest product with the learned potential PET-MAD and D3(BJ) (133 atoms): 543 s on 16 vCPUs (AMD EPYC).", "rev-vdW-DF2 single point of a molecule in our DFT code, with a search for lower electronic states (5 atoms): 20 s on 8 vCPUs (AMD EPYC).", "RPBE single point of a molecule in our DFT code, with a search for lower electronic states (5 atoms): 14 s on 8 vCPUs (AMD EPYC).", "HSE06-D3(BJ) single point of a molecule in our DFT code, with a search for lower electronic states (5 atoms): 26 s on 8 vCPUs (AMD EPYC).", "ωB97M-V single point of a molecule in our DFT code, with a search for lower electronic states (5 atoms): 63 s on 8 vCPUs (AMD EPYC).", "rev-vdW-DF2 single point in our DFT code, with a search for lower electronic states, 3 runs (128 to 133 atoms): 114 to 338 s each on 16 vCPUs (AMD EPYC).", "RPBE single point in our DFT code, with a search for lower electronic states, 3 runs (128 to 133 atoms): 132 to 952 s each on 16 vCPUs (AMD EPYC, Intel Xeon).", "HSE06-D3(BJ) single point in our DFT code, with a search for lower electronic states (128 atoms): 29 s on one H200.", "ωB97M-V single point in our DFT code, with a search for lower electronic states, 2 runs (128 to 133 atoms): 88 to 92 s each on one H100.", "HSE06-D3(BJ) single point in our DFT code, with a search for lower electronic states, 2 runs (133 atoms): 35 to 54 s each on one H100.", "r²SCAN+rVV10 force constants by finite differences in our DFT code, 7 runs (128 to 133 atoms): 587 to 4,898 s each on 16 vCPUs (AMD EPYC, Intel Xeon, Intel Xeon Platinum 8488C).", "r²SCAN+rVV10 force constants by finite differences in our DFT code (5 atoms): 143 s on 8 vCPUs (AMD EPYC).", "rev-vdW-DF2 single points on 4 structures in our DFT code, with a search for lower electronic states (133 atoms): 2,169 s on 16 vCPUs (Intel Xeon).", "RPBE single points on 4 structures in our DFT code, with a search for lower electronic states (133 atoms): 1,611 s on 16 vCPUs (Intel Xeon).", "HSE06-D3(BJ) single points on 4 structures in our DFT code, with a search for lower electronic states (133 atoms): 158 s on one H100."]}